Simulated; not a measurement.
{"formula": "Cs7Ni4F15", "space_group": "P2_1/c", "property": "electric field gradients and quadrupole couplings", "method": {"name": "r²SCAN+U (U = 2.4 eV on Ni)", "program": "our DFT code", "known_error": "In our tests on 74 crystals, none a known magnet or with a U, 83 quadrupole couplings lay typically 10% from the measured ones, but small ones can be far off, and in four salts with nearly degenerate d orbitals Fe's Mössbauer splittings were mostly 1.6 to 3 times too large."}, "notes": ["The gradients are for atoms at rest. Vzz is the tensor's principal value of largest size. A coupling is the size of eQVzz/h, for the isotope's tabulated quadrupole moment Q (Stone, IAEA, INDC(NDS)-0833, 2021). A site's number counts its element's sites in the structure's order.", "The gradients are those of the magnetic state, whose order, uneven filling of the orbitals or slight distortion can give a site a gradient or an asymmetry that the structure's symmetry forbids. Where it makes a site's atoms differ, the largest is given. An NQR line leaves out the hyperfine field of that order, which would split it.", "The remaining notes are on the crystal's structure and ground state.", "In our tests on five chlorides and bromides, the gap in r²SCAN with a U was up to 1.5 eV too narrow. We have tested no fluoride, whose gap may be several eV too narrow.", "r²SCAN+U can choose the wrong magnetic order, or give one to a crystal that really has none."], "caution": "Some of these results are doubtful; see the notes after them.", "values": {"sites": {"Cs1": {"Vzz_1e21_V_per_m2": 11.5, "asymmetry": 0.33, "Vzz_axis": "at 72° to its shortest bond (to F)", "isotope": "133Cs", "quadrupole_coupling_size_MHz": 0.951, "highest_NQR_line_MHz": 0.201}, "Cs2": {"Vzz_1e21_V_per_m2": 6.83, "asymmetry": 0.45, "Vzz_axis": "at 42° to its shortest bond (to F)", "isotope": "133Cs", "quadrupole_coupling_size_MHz": 0.567, "highest_NQR_line_MHz": 0.119}, "Cs3": {"Vzz_1e21_V_per_m2": 10.1, "asymmetry": 0.24, "Vzz_axis": "at 78° to its shortest bond (to F)", "isotope": "133Cs", "quadrupole_coupling_size_MHz": 0.834, "highest_NQR_line_MHz": 0.178}, "Cs4": {"Vzz_1e21_V_per_m2": -12.0, "asymmetry": 0.76, "Vzz_axis": "at 46° to its shortest bond (to F)", "isotope": "133Cs", "quadrupole_coupling_size_MHz": 0.999, "highest_NQR_line_MHz": 0.201}, "Ni1": {"Vzz_1e21_V_per_m2": -3.1, "asymmetry": 0.19, "isotope": "61Ni", "quadrupole_coupling_size_MHz": 12.2, "highest_NQR_line_MHz": 6.12}, "Ni2": {"Vzz_1e21_V_per_m2": 3.25, "asymmetry": 0.03, "isotope": "61Ni", "quadrupole_coupling_size_MHz": 12.7, "highest_NQR_line_MHz": 6.37}, "F1": {"Vzz_1e21_V_per_m2": 10.9, "asymmetry": 0.08}, "F2": {"Vzz_1e21_V_per_m2": -5.87, "asymmetry": 0.02}, "F3": {"Vzz_1e21_V_per_m2": 6.64, "asymmetry": 0.1}, "F4": {"Vzz_1e21_V_per_m2": 10.8, "asymmetry": 0.05}, "F5": {"Vzz_1e21_V_per_m2": -5.75, "asymmetry": 0.03}, "F6": {"Vzz_1e21_V_per_m2": -5.77, "asymmetry": 0.12}, "F7": {"Vzz_1e21_V_per_m2": 6.53, "asymmetry": 0.13}, "F8": {"Vzz_1e21_V_per_m2": 6.4, "asymmetry": 0.15}}}, "structure": {"cell": {"a": 7.873, "b": 10.876, "c": 11.466, "beta": 92.79}, "sites": [["Cs", "2a", 0, 0, 0], ["Cs", "4e", 0.1625, 0.1542, 0.3036], ["Cs", "4e", 0.3305, 0.0045, 0.6678], ["Cs", "4e", 0.4973, 0.1805, 0.0275], ["Ni", "4e", 0.0768, 0.6623, 0.9296], ["Ni", "4e", 0.2575, 0.6729, 0.7299], ["F", "2c", 0, 0, 0.5], ["F", "4e", 0.0216, 0.6021, 0.7614], ["F", "4e", 0.1478, 0.2357, 0.5554], ["F", "4e", 0.1676, 0.7353, 0.0834], ["F", "4e", 0.1698, 0.691, 0.337], ["F", "4e", 0.3099, 0.5928, 0.8941], ["F", "4e", 0.3308, 0.5272, 0.6439], ["F", "4e", 0.4843, 0.7485, 0.7229]], "relaxed_in": "r²SCAN+U (U = 2.4 eV on Ni)", "starting_structure": "a calculated one from the Materials Project"}, "ground_state": {"method": "r²SCAN+U", "program": "our DFT code", "energy_above_hull_meV_per_atom": 0, "magnetic_order": "antiferromagnetic"}, "notes_on_the_results": {"notes": ["The gradient at Ni1 and Ni2 is less sure than the known error says. In our repeats of gradients over 0.3 × 10²¹ V/m² that passed our other checks, our DFT code's and VASP's sizes differed by over a quarter at 17 of 48 sites of Ni and 12 of 44 of Ir, against 4% of all others."]}, "run_times": {"this_property": ["Our DFT code, r²SCAN+U single point with electric field gradients (52 atoms, 54 k-points, spin-polarised): 7.9 min on 16 vCPUs (AMD EPYC)."]}}